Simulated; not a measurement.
{"material": "amorphous Sc₀.₉Mg₀.₁O₁.₄₅ on GaN", "family": "amorphous insulators on GaN and silicon carbide", "design": {"channel": "GaN", "host": "Sc", "guest": "Mg", "share": 0.1, "nitrogen": 0}, "what": "band alignment of amorphous Sc₀.₉Mg₀.₁O₁.₄₅ on GaN(0001)", "method": "The line-up is the mean of 8 stacks in r²SCAN, and the insulator's edges are the median of 6 vibrating cells in dielectric-dependent PBE0. All were quenched with the learned potential PET-MAD. The channel's edges are HSE06's, with spin–orbit coupling. The code is our DFT code, but for the channel's lattice and spin–orbit shift and the permittivity, which are VASP's. The interfaces are abrupt, with no interlayer. A stack has a gap if r²SCAN gives it over 0.3 eV at its one k-point. The others are averaged in, and the barriers are unsound if they are the majority. VASP is version 6.6.1, in our patched build r9 for the channel, and our patched build r10 for the permittivity. Stacks and cells of the glass are tested by their structures, with limits of our own, and those that fail are left out of the means. A stack fails if no chain of bonds leads through its insulator, if it holds a molecule of N₂, or if it partly crystallised. A cell of the glass fails for either of the last two reasons, and also counts as partly crystallised if neighbouring cations' bond-order vectors q₆ overlap by over 0.5 on average. One with a bond between two anions is also run in r²SCAN on 2×2×2 k-points, and fails unless it has a gap of at least 0.5 eV there. Any that fail several tests are counted under only one. The method's own check against measurements was made without these tests. PET-MAD gives forces in two ways, as the gradient of its energy and by a quicker direct prediction, which needn't agree with it. The glass alone was quenched with the gradient. The stacks, and the glasses in the method's own check against measurements, were quenched with the direct forces. On average, the middles of the stacks' films are 77% as dense as the glass. The optical permittivity is from r²SCAN in VASP.", "check_against_measurements": {"summary": "Barriers for holes were compared with 18 photoemission values from three groups, mostly of simple oxides on GaN. A change of insulator within one group's values was 0.63 eV off, against 1.03 eV for predicting no change, but among the metal oxides alone it was hardly better than predicting no change. Barriers for electrons failed the same check (1.6 eV off, no better than no change), and oxynitrides, the interface's own dipole and the other properties are unchecked.", "properties": {"barrier for holes": {"bar": "missed, with an error in a change of 0.63 eV, where 0.5 was allowed and predicting no change gives 1.03", "least_change_taken_as_resolved": "0.65 eV"}}, "failed": {"barrier for electrons": "an error in a change of 1.63 eV, against a bar of 0.50 and 1.60 for predicting no change"}}, "known_limit": "Against 12 measured cases on GaN and SiC, ten of this method's conduction edges were within about 0.8 eV, as often high as low. MgO's was about 3 eV too low, and that of an oxide of Al and Ti 1.5 eV too high. So a change in the barrier for electrons between insulators was no better than predicting none.", "caveats": ["By our own rule, a cell is partly crystallised if its cations' strongest Bragg peak is over half a perfect crystal's. Glassy ones have 0.15 to 0.4 of it, and some lie between.", "The hybrid's gaps of these glasses can miss those of real films by about 2 eV either way. Silica's is 9.9 eV against a measured 8.9 (Afanas'ev and Stesmans, 2000), and MgO's barriers on GaN are 2.3 eV for holes and 0.1 for electrons, against a measured 1.2 and 2.8 (Supardan and colleagues, 2019)."], "percent_of_stacks_with_a_gap": null, "channel_gap_ev": 3.154, "values": {"electron_barrier_ev": null, "hole_barrier_ev": null, "insulator_gap_ev": 5.989, "density_g_cm3": 3.654, "optical_permittivity": 4.114}, "standard_errors_of_sampling": {"electron_barrier_ev": null, "hole_barrier_ev": null, "insulator_gap_ev": 0.076, "density_g_cm3": 0.031, "optical_permittivity": 0.032}, "tests_of_the_structures": {"stacks": {"calculated": 10, "passed": 8, "partly_crystallised": 2}, "cells_of_the_glass": {"calculated": 6, "passed": 6}}, "definitions": "The barrier for holes is the channel's valence edge less the insulator's, and that for electrons is the insulator's conduction edge less the channel's. By our own rule, the glass's valence edge passes over one filled level for every 20 anions, which in oxides usually puts it 0.2 to 0.7 eV under the highest, and with nitrogen can put it further. Its conduction edge passes over up to as many empty levels that are spread over fewer than ten atoms.", "notes_on_the_results": {"why_null": "Values of percent_of_stacks_with_a_gap, electron_barrier_ev and hole_barrier_ev that aren't known to be sound are left out."}, "run_times": ["r²SCAN and HSE06 on the channel's crystal in our DFT code (4 atoms): 11 s on 16 vCPUs (Intel Xeon).", "melt and quench of the insulator on the channel with PET-MAD, 10 runs (292 atoms): 601 to 1,664 s each on 16 vCPUs (AMD EPYC, Intel Xeon).", "r²SCAN relaxation of the stack in our DFT code, 10 runs (382 atoms): 345 to 812 s each on 16 vCPUs (AMD EPYC, Intel Xeon).", "melt, quench and vibrations of the glass with PET-MAD, on its energy's gradient, 6 runs (108 atoms): 1,767 to 1,915 s each on 4 vCPUs (Intel Xeon).", "r²SCAN relaxation of the glass in our DFT code, 6 runs (108 atoms): 91 to 303 s each on 16 vCPUs (AMD EPYC, Intel Xeon).", "levels of the glass in our DFT code, once with HSE06 and twice with dielectric-dependent PBE0, 6 runs (108 atoms): 228 to 357 s each on 16 vCPUs (AMD EPYC)."]}